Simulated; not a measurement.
{"formula": "Ca6PdO8", "space_group": "Fm-3m", "property": "electric field gradients and quadrupole couplings", "method": {"name": "r²SCAN", "program": "dft", "known_error": "In our tests on 74 crystals, 83 quadrupole couplings of various elements lay typically 10% from the measured ones, and within 25% four times in five, though small ones can be far off."}, "notes": ["The gradients are for atoms at rest. Vzz is the tensor's principal value of largest size. A coupling is the size of eQVzz/h, for the isotope's tabulated quadrupole moment Q (Stone, IAEA, INDC(NDS)-0833, 2021). A site's number counts its element's sites in the structure's order.", "The remaining notes are on the crystal's structure and ground state.", "In our tests on compounds of Rh, Ir, Pd, Pt or Au with oxygen or a halogen, the gap in r²SCAN was typically 30 to 50% narrower than HSE06's, which may itself be too wide."], "structure": {"cell": {"a": 9.435}, "sites": [["Ca", "24d", 0, 0.25, 0.25], ["Pd", "4a", 0, 0, 0], ["O", "8c", 0.25, 0.25, 0.25], ["O", "24e", 0.2195, 0, 0]], "relaxed_in": "r²SCAN", "starting_structure": "a guess, made by putting other elements into another crystal's structure, and relaxing or resizing it with learned potentials"}, "values": {"sites": {"Ca": {"Vzz_1e21_V_per_m2": 3.2, "asymmetry": 0.55, "isotope": "43Ca", "quadrupole_coupling_size_MHz": 3.16, "highest_NQR_line_MHz": 0.656}, "Pd": {"Vzz_1e21_V_per_m2": 0.0}, "O1": {"Vzz_1e21_V_per_m2": 0.0}, "O2": {"Vzz_1e21_V_per_m2": 13.0, "asymmetry": 0.0, "Vzz_axis": "along ⟨100⟩ (towards a neighbouring Pd)", "isotope": "17O", "quadrupole_coupling_size_MHz": 8.06, "highest_NQR_line_MHz": 2.42}}}, "ground_state": {"method": "r²SCAN", "program": "dft", "energy_above_hull_meV_per_atom": 0, "magnetic_order": "none"}, "notes_on_the_results": {"notes": ["By Löwdin's projections, O2's p orbital along the axis of Vzz holds 1.46 electrons, and the two across it 1.77 each on average. These counts move charge from anions to cations, so they compare only between sites with like neighbours, and to about 0.03 electron. In our tests such counts followed large changes of a gradient, but not always those of about 10%."]}, "run_times": {"this_property": ["r²SCAN single point with electric field gradients (15 atoms, 6×6×6 k-mesh): 6 s on 4 vCPUs (AMD EPYC).", "r²SCAN single point (15 atoms, 6×6×6 k-mesh): 10 s on 4 vCPUs (AMD EPYC).", "Together these used 64 vCPU-seconds."]}}